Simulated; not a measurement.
{"formula": "TiMn4Al3", "space_group": "P4/mmm", "property": "electric field gradients and quadrupole couplings", "method": {"name": "r²SCAN", "program": "dft", "known_error": "In our tests on 74 crystals, none a known magnet or with a U, 83 quadrupole couplings lay typically 10% from the measured ones, but small ones can be far off, and in four salts with nearly degenerate d orbitals Fe's Mössbauer splittings were mostly 1.6 to 3 times too large."}, "notes": ["The gradients are for atoms at rest. Vzz is the tensor's principal value of largest size. A coupling is the size of eQVzz/h, for the isotope's tabulated quadrupole moment Q (Stone, IAEA, INDC(NDS)-0833, 2021). A site's number counts its element's sites in the structure's order.", "The gradients are those of the magnetic state, whose order, uneven filling of the orbitals or slight distortion can give a site a gradient or an asymmetry that the structure's symmetry forbids. Where it makes a site's atoms differ, the largest is given. An NQR line leaves out the hyperfine field of that order, which would split it.", "The remaining notes are on the crystal's structure and ground state.", "r²SCAN can give a metal moments that are too large, or that the real one lacks, and can choose the wrong order.", "r²SCAN's large moments on Mn made several metals' volumes over 5% too large in our tests."], "caution": "Some of these results are doubtful; see the notes after them.", "values": {"sites": {"Ti": {"Vzz_1e21_V_per_m2": 1.9, "asymmetry": 0.0, "isotope": "49Ti", "quadrupole_coupling_size_MHz": 11.3, "highest_NQR_line_MHz": 2.43}, "Mn1": {"Vzz_1e21_V_per_m2": -0.09, "asymmetry": 0.0, "isotope": "55Mn", "quadrupole_coupling_size_MHz": 0.698, "highest_NQR_line_MHz": 0.209}, "Mn2": {"Vzz_1e21_V_per_m2": -2.07, "asymmetry": 0.0, "isotope": "55Mn", "quadrupole_coupling_size_MHz": 16.5, "highest_NQR_line_MHz": 4.95}, "Al1": {"Vzz_1e21_V_per_m2": -0.09, "asymmetry": 0.0, "Vzz_axis": "along c", "isotope": "27Al", "quadrupole_coupling_size_MHz": 0.305, "highest_NQR_line_MHz": 0.092}, "Al2": {"Vzz_1e21_V_per_m2": -0.7, "asymmetry": 0.0, "Vzz_axis": "along c", "isotope": "27Al", "quadrupole_coupling_size_MHz": 2.47, "highest_NQR_line_MHz": 0.742}}}, "structure": {"cell": {"a": 3.095, "c": 11.857}, "sites": [["Ti", "1a", 0, 0, 0], ["Mn", "2h", 0.5, 0.5, 0.1257], ["Mn", "2h", 0.5, 0.5, 0.3765], ["Al", "1b", 0, 0, 0.5], ["Al", "2g", 0, 0, 0.249]], "relaxed_in": "r²SCAN", "starting_structure": "a calculated one from the Alexandria database"}, "ground_state": {"method": "r²SCAN", "program": "dft", "energy_above_hull_meV_per_atom": 52, "magnetic_order": "ferrimagnetic"}, "notes_on_the_results": {"notes": ["At Al1, a coarser mesh of k-points changes the gradient by 10%.", "By Löwdin's projections, Al1's p orbital along the axis of Vzz holds 0.86 electrons, and the two across it 0.86 each on average; Al2's p orbital along the axis of Vzz holds 0.94 electrons, and the two across it 0.86 each on average. These counts move charge from anions to cations, so they compare only between sites with like neighbours, and to about 0.03 electron. In our tests an imbalance of under 0.2 electron followed the gradient poorly.", "At Ti, Mn1 and Mn2, a coarser mesh of k-points may change the gradient by up to a quarter, or by 0.04 × 10²¹ V/m² where it is small."]}, "run_times": {"this_property": ["r²SCAN single point with electric field gradients, 2 runs (8 atoms, spin-polarised): 28 s (1,734 k-points) and 49 s (3,380 k-points) on 16 vCPUs (AMD EPYC).", "r²SCAN single point (8 atoms, 726 k-points, spin-polarised): 49 s on 4 vCPUs (AMD EPYC).", "Together these used 24 vCPU-minutes."]}}